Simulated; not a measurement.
{"formula": "ZnFeF5", "space_group": "P-1", "property": "refractive index and optical absorption", "method": {"name": "r²SCAN+U by independent particles, moved to HSE06's gap, without excitons, local fields, phonons or spin–orbit coupling", "program": "dft", "known_error": "We have no test on magnets, and in our tests on 54 other crystals with direct gaps over 1.2 eV, it missed the refractive index measured below the gap by 3% on average."}, "notes": ["In a magnet one shift for all transitions is crude, and those within an ion's own shell, which colour many such crystals, are missing.", "The onsets share the error of HSE06's gap. In our tests on 44 magnetic insulators of 3d metals, HSE06 missed the measured gap, mostly an edge of absorption, by 0.7 eV on average, and was usually too wide.", "The remaining notes are on the crystal's structure and ground state.", "In our tests on five chlorides and bromides, the gap in r²SCAN with a U was up to 1.5 eV too narrow. We have tested no fluoride, whose gap may be several eV too narrow.", "r²SCAN+U can choose the wrong magnetic order, or give one to a crystal that really has none."], "values": {"refractive_index_at_long_wavelengths": 1.54, "electronic_permittivity": 2.38, "refractive_index_at_589_nm": 1.56, "refractive_index_at_589_nm_by_polarisation": {"at 53° from c": 1.53, "at 49° from a": 1.58, "at 43° from a": 1.59}, "birefringence_at_long_wavelengths": 0.051, "birefringence_at_589_nm": 0.058, "abbe_number": 40, "onset_of_direct_absorption_at_1_per_μm_eV": 4.7, "onset_above_band_gap_eV": 0.1, "onset_of_direct_absorption_at_10_per_μm_eV": 5.91, "direct_absorption_at_589_nm_per_μm": 0, "efficiency_of_an_ideal_solar_cell_0.5_μm_thick_by_direct_absorption_percent": 0.0}, "structure": {"cell": {"a": 5.16, "b": 5.328, "c": 7.299, "alpha": 109.25, "beta": 97.06, "gamma": 107.26}, "sites": [["Zn", "2i", 0.4742, 0.2491, 0.7659], ["Fe", "1a", 0, 0, 0], ["Fe", "1g", 0, 0.5, 0.5], ["F", "2i", 0.1011, 0.8508, 0.7452], ["F", "2i", 0.1779, 0.3367, 0.6488], ["F", "2i", 0.2852, 0.9095, 0.1294], ["F", "2i", 0.2879, 0.3481, 0.0332], ["F", "2i", 0.3417, 0.7009, 0.4502]], "relaxed_in": "r²SCAN+U (U = 2.5 eV on Fe)", "starting_structure": "a calculated one from the Materials Project"}, "ground_state": {"method": "r²SCAN+U", "program": "dft", "energy_above_hull_meV_per_atom": 54, "magnetic_order": "antiferromagnetic"}, "notes_on_the_results": {"notes": ["Every transition is moved up by 1.46 eV, which makes the least direct gap 4.60 eV, as in HSE06. That is also its band gap.", "The transition across r²SCAN+U's least direct gap is weak: its Kane energy 2|p|²/m is 0.04 eV, as a mean over polarisations. No transition at that point up to 3.0 eV higher has a mean Kane energy of 1 eV.", "Some polarisation reaches 1 per μm at 4.61 eV, and at 5.22 eV all of them do, a spread of 0.61 eV. The first polarisation lies at 29° from c and the last at 37° from c, 61° apart.", "Up to 12 eV, the mean ε₂, smoothed by 0.1 eV, has peaks of 2.3 at 6.4 eV and 1.4 at 9.8 eV.", "The remaining notes are on the crystal's structure and ground state.", "The crystal's relaxation began in space group C2/c with 14 atoms in the primitive cell, and didn't keep that symmetry."]}, "run_times": {"this_property": ["HSE06 single point with band energies (28 atoms, 18 k-points, bands at 8 k-points, spin-polarised): 44 s on 16 vCPUs (AMD EPYC).", "r²SCAN+U single point with independent-particle optics (28 atoms, 120 k-points, 60-point k-mesh for the optics, 224 bands, k·p interpolation between the k-points, spin-polarised): 2.2 min on 16 vCPUs (AMD EPYC).", "r²SCAN+U single point with independent-particle optics (28 atoms, 120 k-points, 1 k-point for the optics, 63 empty bands, spin-polarised): 91 s on 16 vCPUs (AMD EPYC).", "Together these used 71 vCPU-minutes."]}}